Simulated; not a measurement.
{"formula": "Pb6Bi2Se2S7", "space_group": "R-3m", "property": "relaxed structure and formation energy", "method": {"name": "r²SCAN+rVV10", "program": "dft", "known_error": "On layered crystals in our tests, it missed measured formation enthalpies by 0.08 eV per atom and volumes by 1.9% on average. Its competing phases and elements may have used any of our builds. Put on one zero, their energies agreed within 0.13 meV per atom in nine of ten, but about one magnetic run in fifty ended in another state."}, "notes": ["The values with spin–orbit coupling rest on a further run, with no atom moved. All the others leave it out. In our tests on four compounds of Pb, formation energies lay 0.12 eV per atom below measured enthalpies on average without the coupling, and 0.03 below with it.", "The hull is built from a list of measured and predicted phases of these elements, in the same method. Most of those were relaxed by a learned potential and then loosely by DFT, which in a few left the potential's cell as it was.", "Without spin–orbit coupling, which lowers free atoms of Tl, Pb, Bi and Po, the cohesive energy is too high.", "A label such as Pb1 counts that element's sites, in the structure's order.", "The formation energy is relative to fcc Pb, rhombohedral Bi, trigonal Se and orthorhombic S₈.", "Our list of phases has no other structure of this formula, so none was compared.", "Its two gaps alone don't show whether spin–orbit coupling has inverted the bands.", "Without spin–orbit coupling, the gap in r²SCAN+rVV10 of a compound of Pb, Bi or Po can be far wider than the real one, as it is in PbTe and Bi₂Te₃.", "With spin–orbit coupling a gap in r²SCAN+rVV10 is usually too narrow, unless the bands are inverted, so it needn't be nearer the real one than the gap without."], "caution": "Some of these results are doubtful; see the notes after them.", "structure": {"cell": {"a": 4.166, "c": 90.739}, "sites": [["Pb", "6c", 0, 0, 0.0572], ["Pb", "6c", 0, 0, 0.2378], ["Pb", "6c", 0, 0, 0.3524], ["Bi", "6c", 0, 0, 0.4676], ["Se", "6c", 0, 0, 0.1821], ["S", "3a", 0, 0, 0], ["S", "6c", 0, 0, 0.1144], ["S", "6c", 0, 0, 0.2952], ["S", "6c", 0, 0, 0.4096]], "relaxed_in": "r²SCAN+rVV10", "before_relaxation": {"source": "a guess, made by putting other elements into another crystal's structure, and relaxing or resizing it with learned potentials", "space_group": "R-3m", "cell": {"a": 4.196, "c": 92.931}, "sites": [["Pb", "6c", 0, 0, 0.0565], ["Pb", "6c", 0, 0, 0.2393], ["Pb", "6c", 0, 0, 0.3521], ["Bi", "6c", 0, 0, 0.4653], ["Se", "6c", 0, 0, 0.1848], ["S", "3a", 0, 0, 0], ["S", "6c", 0, 0, 0.1124], ["S", "6c", 0, 0, 0.2959], ["S", "6c", 0, 0, 0.4084]]}}, "values": {"formation_energy_eV_per_atom": -0.604, "energy_above_hull_meV_per_atom": 4, "cohesive_energy_eV_per_atom": 3.58, "band_gap_eV": 0.61, "gap_is_direct": true, "least_direct_gap_eV": 0.61, "density_g_per_cm3": 7.46, "volume_Å3_per_atom": 26.75, "magnetic_order": "none", "formation_energy_with_spin_orbit_eV_per_atom": -0.489, "band_gap_with_spin_orbit_eV": 0.15, "least_direct_gap_with_spin_orbit_eV": 0.15, "dimensions_of_bonding": 2, "is_polar": false, "nearest_neighbours_Å": {"Bi–Se": 2.85, "Pb–S": 2.96}, "neighbours": {"Pb1, Pb2 and Pb3": "6 S at 2.96 to 2.97 Å [PbS₆ octahedron]", "Bi": "3 Se at 2.85 Å and 3 S at 3.01 Å", "Se": "3 Bi at 2.85 Å", "S1, S3 and S4": "6 Pb at 2.96 to 2.97 Å", "S2": "3 Pb at 2.96 Å and 3 Bi at 3.01 Å"}, "lowest_mixture_of_other_formulas": [{"formula": "PbBi2S4", "space_group": "Pnma", "share_of_atoms": 0.412, "formation_energy_eV_per_atom": -0.519, "structure_is_from": "the Materials Project"}, {"formula": "PbS", "space_group": "Fm-3m", "share_of_atoms": 0.353, "formation_energy_eV_per_atom": -0.671, "structure_is_from": "the Materials Project"}, {"formula": "PbSe", "space_group": "Fm-3m", "share_of_atoms": 0.235, "formation_energy_eV_per_atom": -0.669, "structure_is_from": "the Materials Project"}], "energy_above_that_mixture_meV_per_atom": 4}, "notes_on_the_results": {"notes": ["DFT reaches this structure both by itself and after a learned potential has taken the relaxation's first steps. No distortion of lower symmetry was looked for, except any that an order of spins or orbitals brings, so the crystal may be unstable against one.", "With a gap as narrow as this crystal's, r²SCAN+rVV10 can put the wrong valley lowest, as it does in Ge.", "Through their 6 S, Pb1 and Pb3 each share edges with 12 Pb, and corners with 6 Pb (Pb–S–Pb 180°). Through its 6 S, Pb2 shares edges with 9 Pb and 3 Bi, and corners with 3 Pb (Pb–S–Pb 180°) and 3 Bi. Through its 3 Se and 3 S, Bi shares edges with 3 Pb and 6 Bi, and corners with 3 Pb.", "The strongest bonds, judged by their lengths, form layers, and the shortest contact between those is Se–Se at 3.70 Å.", "No moments survive from a start with parallel spins.", "The band gap is direct, at Γ."]}, "run_times": {"relaxation_and_ground_state": ["The learned potential PET-MAD, first guess at the structure, which DFT may not use (17 atoms): 15 s on 4 vCPUs (AMD EPYC).", "r²SCAN+rVV10 single point, 2 runs (17 atoms, 49 k-points, spin-polarised): 9 to 15 s each on 16 vCPUs (Intel Xeon).", "r²SCAN+rVV10 single point (17 atoms, 49 k-points): 24 s on 4 vCPUs (Intel Xeon).", "r²SCAN+rVV10 relaxation, 3 runs (17 atoms): from 8 s (49 k-points, 6 steps) to 12 s (100 k-points, 4 steps) on 16 vCPUs, summing to 31 s.", "r²SCAN+rVV10 single point with band energies, 3 runs (17 atoms, 64 k-points): from 10 s (bands at 11 k-points) to 17 s (bands at 58 k-points) on 16 vCPUs (Intel Xeon), summing to 41 s.", "r²SCAN+rVV10+SOC single point with band energies, 2 runs (17 atoms, 49 k-points): 16 s (bands at 7 k-points) and 22 s (with a search for the band edges over many further k-points) on 16 vCPUs (Intel Xeon).", "Together these used 38 vCPU-minutes."]}}